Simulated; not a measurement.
{"formula": "LiCl", "space_group": "Fm-3m", "property": "the bulk modulus, at the volume where the RPA's energy is least", "method": {"name": "the RPA on the bulk modulus, starting from the crystal as relaxed in r²SCAN", "program": "VASP 6.6.1; our DFT code", "by_quantity": ["bulk modulus: RPA"], "in_general": "Exact exchange plus correlation in the random-phase approximation (RPA), on r²SCAN's orbitals, at five volumes, without vibrations. The ground state's own method gives the curve's shape. Against measurements listed by Goldzak et al. (2022) and Levämäki et al. (2014), it missed on average by 2% for seven simple insulators, 4% for ten nonmagnetic transition metals and 7% for five soft metals. r²SCAN missed by 3, 8 and 6%. VASP gives the exchange and correlation energies, or our DFT code for a soft metal, and in a check the other repeats them. Our own scripts choose the cells, combine and extrapolate the runs, and fit the curve.", "caveats": ["The error is judged from the energies' scatter and their changes with the settings, and from the error of the volume, on which a modulus depends steeply. It leaves out the RPA's own error."]}, "notes": ["VASP calculated the energy by the RPA, with exact exchange, on r²SCAN's orbitals, at 13.68, 15.11, 16.70, 18.46 and 20.40 Å³ per atom.", "The error is judged from the energies' scatter and their changes with the settings, and from the error of the volume, on which a modulus depends steeply. It leaves out the RPA's own error. The calculations went as far as 125 k-points."], "structure": {"cell": {"a": 5.113}, "sites": [["Li", "4a", 0, 0, 0], ["Cl", "4b", 0.5, 0.5, 0.5]], "relaxed_in": "r²SCAN", "starting_structure": "a measured one from the Crystallography Open Database"}, "values": {"bulk_modulus_by_the_RPA_in_GPa": 37}, "notes_on_the_results": {"notes": ["Bulk modulus by the RPA: 37 ± 3 GPa, at zero pressure and without vibrations. That is at 16.27 Å³ per atom, where its energy is least.", "From the same cells r²SCAN gives 35 GPa, at its own 16.70 Å³ per atom, and 39 at the RPA's volume. The two methods' own moduli differ by no more than the error, so this doesn't settle which is the larger.", "At those volumes the RPA's energy lies 64, 11, 0, 27 and 80 meV per atom above the lowest of them, and r²SCAN's figures are 85, 20, 0, 17 and 62.", "r²SCAN's curve is scaled and tilted to fit the RPA's energies, which scatter about it by 0.8 meV per atom. The symmetry is kept, so nothing here tests whether the crystal is stable."], "on_the_method": {"uncertainty_of_the_calculation": {"bulk modulus": "2.1 GPa"}}}, "run_times": {"this_calculation": ["Our DFT code, r²SCAN relaxation in a fixed cell, 5 runs (2 atoms, 10×10×10 k-mesh, 1 step): 2 to 5 s each on 4 vCPUs (Intel Xeon), summing to 16 s."]}}